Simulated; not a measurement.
{"formula": "La2TiPd3Sb4", "space_group": "P-4m2", "property": "Bader charges", "method": {"name": "r²SCAN, with Bader's analysis of the density", "program": "our DFT code", "known_error": "In our tests on over 100 crystals, our DFT code's and VASP's mean charges of an element differed by 0.01 e in the median, and by about 0.3 e at most, in perchlorates, where our DFT code's match a calculation with all the electrons."}, "notes": ["Sites are numbered by element in the order of the structure's list, and are given only where an element's atoms differ by 0.05 e or more.", "A Bader charge is not an oxidation state: in a salt it's usually smaller, and in an alloy it also counts how the atoms share the space.", "Our own script averages the atoms' charges, and gives any maximum of the density on a bond between two like atoms of a non-metal or metalloid to those atoms.", "Electrons between the atoms, as in an electride, count as an atom's unless the density has a maximum there.", "The values leave out spin–orbit coupling.", "The remaining notes are on the crystal's structure and ground state.", "r²SCAN can give a metal moments that are too large, or that the real one lacks, and can choose the wrong order."], "values": {"mean_charges_e": {"La": 1.57, "Ti": 1.14, "Pd": -0.79, "Sb": -0.48}, "charges_of_unlike_sites_e": {"Sb1": -0.07, "Sb2": -0.05, "Sb3": -0.91}, "mean_basin_volumes_Å3": {"La": 23.9, "Ti": 13.6, "Pd": 21.9, "Sb": 26.7}}, "structure": {"cell": {"a": 4.553, "c": 11.292}, "sites": [["La", "2g", 0, 0.5, 0.2548], ["Ti", "1a", 0, 0, 0], ["Pd", "1b", 0.5, 0.5, 0], ["Pd", "2g", 0, 0.5, 0.6297], ["Sb", "1c", 0.5, 0.5, 0.5], ["Sb", "1d", 0, 0, 0.5], ["Sb", "2g", 0, 0.5, 0.8622]], "relaxed_in": "r²SCAN", "starting_structure": "a calculated one from the Alexandria database"}, "ground_state": {"method": "r²SCAN", "program": "our DFT code", "energy_above_hull_meV_per_atom": 99, "magnetic_order": "ferromagnetic"}, "run_times": {"this_property": ["Our DFT code, r²SCAN single point with Bader charges (10 atoms, 512 k-points, spin-polarised): 96 s on 16 vCPUs (Intel Xeon)."]}}